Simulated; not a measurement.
{"formula": "Ca3BiN", "space_group": "Pm-3m", "property": "doping limits", "method": {"name": "r²SCAN supercells of the charged native defects, at one k-point, corrected for their size, and set against HSE06's band edges", "program": "VASP 6.6.1, with our DFT code for the band edges and the permittivity, and pydefect 0.10.1 for the correction", "known_error": "Where two crystals' limits differed by 0.75 eV or more, the one with the lower value had reached the higher measured carrier density in 26 of 26 p-type pairs, mostly against three oxides, and 36 of 47 n-type ones, and in wide gaps the limits can be too hopeful by 0.7 eV or more."}, "notes": ["The limits are from vacancies of Ca, Bi and N; interstitial Ca, Bi and N; the antisites N on Ca, Bi on Ca, Ca on N and Ca on Bi. Net charges are in brackets, with any spin. With its electrons paired, each is taken at its usual charges, or, if it has none, at growing charges of both signs, up to one that is too great for it, and beyond 4 only as far as its ions' full charges lead. Unpaired electrons are tried where one of those states has a level for them. A listed state needn't be the defect's stable one anywhere in the gap, and at a high charge may include carriers that the host traps beside it. The supercell has 50 atoms, and its images lie 10.9 Å apart. There, at one mean-value k-point, away from Γ, VASP relaxed 130 defect structures with PBEsol, and then, with r²SCAN, each defect's best at each charge that it held. A relaxation stops, often at its first step in the second functional, once it is predicted to gain under 4 meV more in the first or 8 meV in the second, and that gain is counted. One that runs out of steps may have up to 50 meV left. The size correction (after Kumagai and Oba) uses a static permittivity of 24.", "A limit is the Fermi level at which the first of these native defects costs nothing, and says nothing of whether a dopant dissolves or is shallow.", "The remaining notes are on the crystal's structure and ground state.", "The ground state's two gaps alone don't show whether spin–orbit coupling has inverted the bands.", "Without spin–orbit coupling, the gap in r²SCAN of a compound of Pb, Bi or Po can be far wider than the real one, as it is in PbTe and Bi₂Te₃.", "With spin–orbit coupling a gap in r²SCAN is usually too narrow, unless the bands are inverted, so it needn't be nearer the real one than the gap without."], "values": {"host_band_gap_eV": 1.05, "p_type_limit_above_valence_band_eV": -0.41, "n_type_limit_below_conduction_band_eV": -0.92, "growth_for_these_limits": "the best for each doping"}, "structure": {"cell": {"a": 4.885}, "sites": [["Ca", "3c", 0, 0.5, 0.5], ["Bi", "1a", 0, 0, 0], ["N", "1b", 0.5, 0.5, 0.5]], "relaxed_in": "r²SCAN", "starting_structure": "a measured one from the Crystallography Open Database"}, "ground_state": {"method": "r²SCAN", "program": "our DFT code", "energy_above_hull_meV_per_atom": 0, "magnetic_order": "none"}, "notes_on_the_results": {"notes": ["Aligned by the mean electrostatic potential, HSE06's valence-band top lies 0.25 eV below r²SCAN's, and its conduction-band bottom 0.10 eV above r²SCAN's, whose gap is 0.70 eV with the supercell's settings. These values leave out spin–orbit coupling, which narrows the ground state's gap by 0.34 eV. The chemical potentials are bounded by the crystal's competing phases, calculated in our DFT code with r²SCAN at 0 K, and by N₂ at 1000 K and 1 bar, with free energies from CODATA and the NIST-JANAF tables. Any lower form of its own formula is ignored.", "p-type limit: −0.41 eV, counted from the valence-band top into the gap, and so inside the band. Only with the Fermi level there would the N vacancy (2+, spin 1/2) cost nothing. This is in the growth that favours p-type doping most, with chemical potentials, counted from the elements at 0 K, of −1.58 eV for Ca, −0.31 eV for Bi and −1.03 eV for N, in equilibrium with N₂ gas at 1000 K and 1 bar and solid Ca₅Bi₄ from our own calculations.", "In that growth, with the Fermi level at the valence-band top, the formation energies, in the order in which the donors would pin it, are 0.82 eV for the N vacancy (2+, spin 1/2), 1.44 eV for the N vacancy (3+), 2.89 eV for interstitial N (3+), 3.28 eV for the Bi vacancy (3+), 1.35 eV for the N vacancy (+), 2.85 eV for the Bi vacancy (2+, spin 1/2), 1.60 eV for Bi on Ca (+), 6.43 eV for Ca on N (4+, spin 1/2), 8.69 eV for Ca on N (5+), 5.42 eV for interstitial Bi (3+), 1.84 eV for interstitial N (+, spin 1), 5.95 eV for Ca on Bi (3+), 6.11 eV for Ca on N (3+), 4.23 eV for interstitial Ca (2+), 5.81 eV for interstitial Bi (2+, spin 1/2), 2.98 eV for the Bi vacancy (+), 6.28 eV for Ca on Bi (2+, spin 1/2), 3.48 eV for N on Ca (+), 7.08 eV for Ca on N (2+, spin 1/2), 5.31 eV for interstitial Bi (+, spin 1), 6.76 eV for Ca on Bi (+, spin 1) and 8.32 eV for Ca on N (+). Where a defect costs more at a greater charge, by these energies it never takes that charge with the Fermi level in the gap. Around the N vacancy (2+, spin 1/2), its 6 nearest Ca (at first 2.44 Å away) move about 0.15 Å outwards.", "n-type limit: −0.92 eV, counted from the conduction-band bottom into the gap, and so inside the band. Only with the Fermi level there would the Ca vacancy (2−) cost nothing. This is in the growth that favours n-type doping most, with chemical potentials, counted from the elements at 0 K, of 0.00 eV for Ca, −2.80 eV for Bi and −3.29 eV for N, in equilibrium with elemental Ca and solid Ca₂Bi from the Materials Project.", "In that growth, with the Fermi level at the conduction-band bottom, the formation energies, in the order in which the acceptors would pin it, are 1.84 eV for the Ca vacancy (2−), 5.03 eV for Ca on Bi (3−), 4.18 eV for Ca on Bi (2−, spin 1/2), 6.39 eV for N on Ca (3−), 6.61 eV for Bi on Ca (3−), 6.14 eV for N on Ca (2−, spin 1/2), 6.31 eV for Bi on Ca (2−, spin 1/2), 3.62 eV for Ca on Bi (−, spin 1), 3.99 eV for interstitial N (−), 6.07 eV for N on Ca (−, spin 1), 6.11 eV for Bi on Ca (−, spin 1) and 6.68 eV for interstitial Bi (−). Where a defect costs more at a greater charge, by these energies it never takes that charge with the Fermi level in the gap. Around the Ca vacancy (2−), its 2 nearest N (at first 2.44 Å away) move about 0.2 Å outwards.", "Interstitial N (2+), N on Ca (3+), N on Ca (2+), Bi on Ca (3+), Bi on Ca (2+), Ca on Bi (5+) and Ca on Bi (4+) are left out, since each doesn't hold that charge here, and takes electrons from the valence band or from distant atoms. The N vacancy (3−), the N vacancy (−), the N vacancy (2−), the Bi vacancy (3−), the Bi vacancy (−), the Bi vacancy (2−), interstitial N (3−), interstitial N (2−), interstitial Bi (3−), interstitial Bi (2−), N on Ca (5−), N on Ca (4−), Bi on Ca (5−), Bi on Ca (4−) and Ca on N (−) are left out, since each doesn't hold that charge here, and gives electrons to the conduction band or to distant atoms. Whether a defect holds a charge was tested only in PBEsol or r²SCAN, so a state that is left out might be held with the Fermi level between r²SCAN's band edge and HSE06's. Both limits lie beyond r²SCAN's own band edges, so such a state could pin the Fermi level sooner. A hole or an electron in a wide orbital that is made of a band's own states is taken to move with that band's edge from r²SCAN to HSE06. The formation energies above include that change, which is 0.25 eV for interstitial Bi (+, spin 1), 0.51 eV for interstitial Bi (2+, spin 1/2), 0.19 eV for Ca on N (+), 0.10 eV for Ca on N (2+, spin 1/2), 0.10 eV for Ca on Bi (−, spin 1), 0.38 eV for Ca on Bi (3−) and 0.29 eV for Ca on Bi (2−, spin 1/2). Far inside a band, a charge state that wasn't calculated can form first. So may one that the defect doesn't hold at the band's edge. Such a limit can therefore be too hopeful, by up to about 1 eV."]}, "run_times": {"this_property": ["Our DFT code, HSE06 single point (5 atoms, 128 k-points): 8 s on 16 vCPUs (AMD EPYC).", "Our DFT code, r²SCAN single point with band energies (5 atoms, 256 k-points, bands at 4 k-points): 8 s on 4 vCPUs (Intel Xeon).", "Our DFT code, r²SCAN DFPT Γ-point phonons, permittivity and Born charges with their ground state (5 atoms, 500 k-points, 2,916-point k-mesh for the density and further k-points of its own for the field's response): 59 s on 4 vCPUs (AMD EPYC 9R45).", "pydefect, finite-size charge corrections, 172 runs: 2 to 4 s each on 4 vCPUs, summing to 6.1 min.", "Its runs, timed or not, include those on the perfect crystal, and any on an element, but not those behind its hull of competing phases."]}}